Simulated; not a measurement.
{"material": "I4/m Hf₅Te₄(110) on Fm-3m ThN(100)", "family": "joints between two conductors", "design": {"substrate": "ThN", "film": "Hf5Te4", "fit": 1}, "method": "One abrupt interface between two stoichiometric slabs in vacuum, at 0 K, with the film strained to the substrate. Indices are on the axes of each space group's standard setting. Each crystal was relaxed beforehand in r²SCAN+rVV10 in VASP. The learned potential PET-MAD ranked its faces and endings, and with D3 chose the arrangement, and but for magnetic metals and some other magnets set the film's thinning and inner displacements and each slab's far face, which DFT holds as they are. r²SCAN+rVV10 in our DFT code (PAW, 480 eV, dipole correction) relaxed up to 6 Å on each side of the interface, and the same atoms of each slab alone, for up to three pairs of endings. The values are those of the pair with the highest work of separation less the cost of its two cuts, which is the potential's less what the bare slabs gain in DFT.", "check_against_measurements": {"summary": "The works were compared with published values for 30 pairs. The 6 pairs of solid elements, whose values rest on estimated surface energies, were 0.27 J/m² off (root mean square), but the 24 of a metal on a carbide, nitride or boride, mostly measured as liquid drops and then raised by 28% (the median by which the solid metals' calculated surface energies exceed their liquids' measured surface tensions), were 1.3 J/m² too high on average, and their differences hardly beat predicting none (1.15 against 1.26 J/m²). The work functions of 41 faces, nearly all of elements, were 0.31 eV off, and 0.11 eV too low on average. Works between other compounds, and the distance, are unchecked. About a fifth of the library was added after this comparison: most of its magnets, ordered alloys and semimetals, every crystal of over 24 atoms, and those with Pr, Nd or a noble gas.", "properties": {"work of separation": {"bar": "missed, with an error in a change of 1.18 J/m², against a bar of 0.45 and 1.44 for predicting no change", "least_change_taken_as_resolved": "1.45 J/m²"}, "contact potential": {"bar": "missed, with an error in a change of 0.41 eV, against a bar of 0.30 and 0.82 for predicting no change", "least_change_taken_as_resolved": "0.45 eV"}}}, "warnings": ["Nothing tests how far the two crystals would react in time, or whether this interface could be grown. Other faces, endings or oxygen contents can give very different values."], "substrate": {"formula": "ThN", "space_group": "Fm-3m", "lattice_lengths_A": [5.16, 5.16, 5.16], "face": "(100)", "cells_in_the_ending": 1, "outer_planes_before_relaxing": "ThN, ThN at 2.6 Å", "on_the_relaxed_bare_face": "each element's outermost atom lies at a depth of 0.0 Å for N and 0.0 Å for Th", "bare_work_function_eV": 2.44}, "film": {"formula": "Hf5Te4", "space_group": "I4/m", "lattice_lengths_A": [10.664, 10.664, 3.773], "face": "(110)", "cells_in_the_ending": 1, "outer_planes_before_relaxing": "HfTe, Te at 0.8 Å, Hf at 2.1 Å, Hf at 2.5 Å", "on_the_relaxed_bare_face": "each element's outermost atom lies at a depth of 0.0 Å for Te and 0.4 Å for Hf", "note": "The lattice lengths are the unstrained crystal's, and the bare levels the strained film's.", "bare_work_function_eV": 3.49}, "fit": "2 cells of Hf₅Te₄(110) on 4 of ThN(100), with [001] along [011], in 53.3 Å² and 76 atoms; the film is strained by −3.2% and −3.3% in the plane and +2.7% along its normal", "values": {"work_of_separation_J_per_m2": 1.7, "shortest_distance_across_A": 2.24, "contact_potential_eV": 1.05}, "standard_errors": {}, "definitions": {"work_of_separation_J_per_m2": "The energy to part the interface into two relaxed slabs, with the film still strained.", "shortest_distance_across_A": "The shortest distance between an atom of the substrate and one of the film.", "contact_potential_eV": "The film's work function less the substrate's, on the bare faces that join."}, "search": ["the learned potential PET-MAD, with D3's dispersion, relaxed 32 placings, and has a work of separation of 1.57 J/m² for this one", "ThN ends, before relaxing and in one cell of its face, in ThN, ThN at 2.6 Å", "Hf₅Te₄ ends, before relaxing and in one cell of its face, in HfTe, Te at 0.8 Å, Hf at 2.1 Å, Hf at 2.5 Å"], "other_endings": [], "bonding": "shortest distance across 2.24 Å (Hf–N, the film's atom first); contacts within 1.17 times their covalent radii and 0.7 Å of both atoms' shortest: Hf–N 3.8 per nm² at 2.24 Å, Te–Th 7.5 per nm² at 3.10–3.44 Å", "structure": {"cell_A": [[3.649, 0.0, 0.0], [0.0, 14.596, 0.0], [0.0, 0.0, 40.32]], "symbols": "Th N Th N Th N Th N Th N Th N Th N Th N Th N Th N Th N Th N Th N Th N Th N Th N Th N Th N Th N Th N Te Hf Te Hf Hf Hf Te Hf Te Te Hf Te Hf Hf Hf Te Hf Te Te Hf Te Hf Hf Hf Te Hf Te Te Hf Te Hf Hf Hf Te Hf Te", "substrate_atoms": 40, "positions_from_the_learned_potential_A": [[0.0, 14.59, 7.28], [1.83, 1.83, 7.35], [1.83, 1.82, 9.8], [0.0, 0.0, 9.66], [0.0, 0.0, 12.3], [1.82, 1.82, 12.3], [1.74, 1.84, 14.85], [3.63, 0.01, 14.81], [3.43, 0.01, 17.27], [1.58, 1.85, 17.55], [0.0, 3.65, 7.28], [1.83, 5.48, 7.35], [1.83, 5.47, 9.8], [0.0, 3.65, 9.66], [-0.0, 3.65, 12.3], [1.82, 5.47, 12.3], [1.82, 5.46, 14.78], [3.61, 3.65, 14.93], [3.47, 3.69, 17.45], [1.81, 5.41, 17.15], [0.0, 7.29, 7.28], [1.83, 9.13, 7.35], [1.83, 9.12, 9.8], [0.0, 7.3, 9.66], [-0.0, 7.3, 12.3], [1.82, 9.12, 12.3], [1.9, 9.14, 14.85], [0.03, 7.31, 14.81], [0.21, 7.3, 17.27], [2.08, 9.15, 17.56], [0.0, 10.94, 7.28], [1.83, 12.77, 7.35], [1.83, 12.77, 9.8], [0.0, 10.95, 9.66], [-0.0, 10.95, 12.3], [1.82, 12.77, 12.3], [1.83, 12.75, 14.78], [0.04, 10.95, 14.94], [0.18, 11.0, 17.46], [1.86, 12.69, 17.15], [0.92, 2.96, 33.04], [0.92, 8.14, 32.63], [2.74, 6.03, 32.31], [2.75, 3.6, 30.85], [2.74, 8.53, 30.35], [0.92, 6.17, 30.0], [0.92, 3.68, 28.6], [2.74, 1.66, 27.85], [2.74, 6.75, 27.79], [2.75, 3.02, 25.28], [2.75, 8.12, 25.23], [0.89, 6.06, 24.58], [0.98, 3.58, 23.09], [0.84, 8.52, 22.7], [2.68, 6.13, 22.37], [2.9, 3.65, 20.79], [1.18, 1.67, 19.79], [0.79, 6.79, 20.27], [2.74, 10.26, 33.04], [2.74, 0.85, 32.63], [0.92, 13.33, 32.31], [0.92, 10.9, 30.85], [0.92, 1.23, 30.35], [2.74, 13.47, 30.0], [2.74, 10.98, 28.6], [0.92, 8.95, 27.85], [0.92, 14.05, 27.79], [0.92, 10.32, 25.28], [0.92, 0.82, 25.23], [2.77, 13.36, 24.57], [2.69, 10.88, 23.09], [2.83, 1.23, 22.7], [0.98, 13.43, 22.37], [0.77, 10.95, 20.79], [2.48, 8.97, 19.79], [2.88, 14.09, 20.27]], "relaxed_positions_A": [[0.0, 14.59, 7.28], [1.83, 1.83, 7.35], [1.83, 1.82, 9.8], [0.0, 0.0, 9.66], [0.0, 0.0, 12.3], [1.82, 1.82, 12.3], [1.75, 1.84, 14.93], [3.63, 0.01, 14.85], [3.45, 0.0, 17.34], [1.59, 1.87, 17.63], [0.0, 3.65, 7.28], [1.83, 5.48, 7.35], [1.83, 5.47, 9.8], [0.0, 3.65, 9.66], [0.0, 3.65, 12.3], [1.82, 5.47, 12.3], [1.83, 5.47, 14.81], [3.62, 3.66, 14.99], [3.46, 3.68, 17.53], [1.85, 5.43, 17.19], [0.0, 7.29, 7.28], [1.83, 9.13, 7.35], [1.83, 9.12, 9.8], [0.0, 7.3, 9.66], [0.0, 7.3, 12.3], [1.82, 9.12, 12.3], [1.9, 9.14, 14.93], [0.02, 7.31, 14.85], [0.2, 7.3, 17.34], [2.06, 9.17, 17.63], [0.0, 10.94, 7.28], [1.83, 12.77, 7.35], [1.83, 12.77, 9.8], [0.0, 10.95, 9.66], [0.0, 10.95, 12.3], [1.82, 12.77, 12.3], [1.82, 12.76, 14.81], [0.03, 10.96, 14.99], [0.19, 10.98, 17.53], [1.79, 12.73, 17.19], [0.91, 2.87, 33.19], [0.91, 8.05, 32.77], [2.73, 5.94, 32.45], [2.74, 3.5, 31.0], [2.73, 8.44, 30.5], [0.91, 6.08, 30.15], [0.91, 3.59, 28.75], [2.73, 1.56, 27.99], [2.74, 6.66, 27.94], [2.74, 2.93, 25.43], [2.74, 8.02, 25.38], [0.88, 5.96, 24.69], [0.96, 3.48, 23.23], [0.83, 8.45, 22.81], [2.67, 6.06, 22.48], [2.91, 3.58, 20.92], [1.23, 1.65, 19.83], [0.76, 6.76, 20.35], [2.73, 10.17, 33.19], [2.73, 0.75, 32.77], [0.91, 13.24, 32.45], [0.91, 10.8, 31.0], [0.91, 1.14, 30.5], [2.73, 13.37, 30.15], [2.74, 10.89, 28.75], [0.91, 8.86, 27.99], [0.91, 13.96, 27.94], [0.91, 10.22, 25.43], [0.91, 0.72, 25.38], [2.77, 13.26, 24.69], [2.68, 10.78, 23.23], [2.82, 1.15, 22.81], [0.97, 13.36, 22.48], [0.74, 10.88, 20.92], [2.42, 8.95, 19.83], [2.89, 14.06, 20.35]], "largest_force_eV_per_A": 0.04}, "run_times": ["structure search with the learned potential PET-MAD and D3 (76 atoms): 114 s on 16 vCPUs (AMD EPYC).", "r²SCAN+rVV10 relaxation of a slab in our DFT code, 2 runs (40 to 76 atoms): 412 to 3,767 s each on 16 vCPUs (Intel Xeon).", "r²SCAN+rVV10 single point of a slab in our DFT code, 2 runs (40 to 76 atoms): 145 to 871 s each on 16 vCPUs (Intel Xeon).", "r²SCAN+rVV10 relaxation of a slab in our DFT code (36 atoms): 57 s on 16 vCPUs (Intel Xeon).", "r²SCAN+rVV10 single point of a slab in our DFT code (36 atoms): 119 s on 16 vCPUs (Intel Xeon)."]}